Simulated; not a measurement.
{"formula": "AgInS2", "space_group": "I-42d", "property": "relaxed structure and ground state", "method": {"name": "vdW-DF3-opt2", "program": "VASP 6.6.1", "in_general": "The crystal is relaxed with density functional theory in VASP, a plane-wave PAW code, using vdW-DF3-opt2, a nonlocal van der Waals functional, with spin. DFT starts from a learned potential's guess (PET-MAD or PET-OMat) where that lies near the starting structure, and from the starting structure too where the guess goes far. A few collinear magnetic orders are tried wherever a moment survives, and the relaxation keeps the starting symmetry unless such an order lowers it. All this is at 0 K, for perfectly ordered crystals, without zero-point energy, spin–orbit coupling or a Hubbard U. VASP gives the energies, forces and stresses, and our own optimiser moves the atoms and the cell, with the stress corrected for the finite cutoff."}, "values": {"volume_Å3_per_atom": 24.5, "density_g_per_cm3": 4.86, "formation_energy_eV_per_atom": -0.436, "band_gap_eV": 0.23, "least_direct_gap_eV": 0.23, "magnetic_order": "none"}, "structure": {"cell": {"a": 5.877, "c": 11.349}, "sites": [["Ag", "4a", 0, 0, 0], ["In", "4b", 0, 0, 0.5], ["S", "8d", 0.257, 0.25, 0.125]], "relaxed_in": "vdW-DF3-opt2", "starting_structure": "a measured one from the Crystallography Open Database", "before_relaxation": {"space_group": "I-42d", "cell": {"a": 5.876, "c": 11.198}, "sites": [["Ag", "4a", 0, 0, 0], ["In", "4b", 0, 0, 0.5], ["S", "8d", 0.2639, 0.25, 0.125]]}}, "measured": ["Measured at an unlisted temperature: a = 5.876 Å and c = 11.198 Å (Vaipolin et al., Crystal Research and Technology, 1988; COD 1509402). The relaxed volume is 1.4% larger. In the measured cell, the relaxed fractional coordinates put every atom within 0.05 Å of its measured place."], "notes_on_the_results": {"notes": ["Relaxed AgInS₂: space group I-42d, 8 atoms in the primitive cell, 24.50 Å³ per atom, 4.86 g/cm³", "Neighbours: Ag has 4 S at 2.54 Å [AgS₄ tetrahedron]. In has 4 S at 2.49 Å [InS₄ tetrahedron]. S has 2 In at 2.49 Å and 2 Ag at 2.54 Å.", "Formation energy: −0.436 eV per atom, from fcc Ag (space group Fm-3m), tetragonal In (space group I4/mmm) and orthorhombic S₈ (space group Fddd).", "Magnetism: no moments survive from a start with parallel spins.", "Band gap (vdW-DF3-opt2): 0.23 eV, direct, at Γ."]}, "run_times": {"this_calculation": ["VASP, vdW-DF3-opt2 single point, 3 runs (8 atoms): from 47 s (3×3×3 k-mesh, spin-polarised, light settings) to 89 s (5×5×5 k-mesh) on 16 vCPUs, summing to 3.1 min.", "The learned potential PET-OMat, finite-difference Hessian to precondition DFT's relaxation (8 atoms): 9 s on 4 vCPUs (AMD EPYC).", "VASP, vdW-DF3-opt2 relaxation (8 atoms, 75 k-points, 3 steps): 93 s on 16 vCPUs (AMD EPYC).", "VASP, vdW-DF3-opt2 single point with band energies (8 atoms, 5×5×5 k-mesh, bands at 76 k-points): 2.1 min on 16 vCPUs (AMD EPYC).", "Together these used 1.8 vCPU-hours."]}}